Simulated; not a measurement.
{"formula": "Ba2VSe4", "space_group": "P2_1/m", "property": "effective masses", "method": {"name": "r²SCAN+rVV10 without spin–orbit coupling or phonons, as the bare bands' conductivity masses, averaged over each edge's carriers at 300 K", "program": "The DFT code and BoltzTraP2 26.3.1", "known_error": "Our tests don't cover masses that fail their checks, or that are from a gap under 0.1 eV."}, "notes": ["The remaining notes are on the crystal's structure and ground state.", "r²SCAN+rVV10 can choose the wrong magnetic order, or give one to a crystal that really has none."], "caution": "Some of these results are doubtful; see the notes after them.", "values": {"electron_mass_mₑ": null, "hole_mass_mₑ": null}, "structure": {"cell": {"a": 6.949, "b": 6.888, "c": 9.328, "beta": 109.42}, "sites": [["Ba", "2e", 0.1964, 0.25, 0.4156], ["Ba", "2e", 0.2907, 0.25, 0.9617], ["V", "2e", 0.7013, 0.25, 0.7863], ["Se", "2e", 0.862, 0.25, 0.0511], ["Se", "2e", 0.9182, 0.25, 0.6407], ["Se", "4f", 0.477, 0.5083, 0.7203]], "relaxed_in": "r²SCAN+rVV10", "starting_structure": "a calculated one from the Alexandria database"}, "ground_state": {"method": "r²SCAN+rVV10", "program": "dft", "energy_above_hull_meV_per_atom": 3, "magnetic_order": "ferromagnetic", "kind_of_order_is_decided_in_this_method": false}, "notes_on_the_results": {"notes": ["Carrier masses, by BoltzTraP2 on the DFT code's bands in r²SCAN+rVV10 without spin–orbit coupling, whose gap is 0.06 eV. They are averaged over the carriers in all of a band edge's valleys at 300 K, with one relaxation time, and over magnetic domains. Below, k is in the reciprocal axes of the conventional cell. The figures in these notes are only a guide, and aren't given as values.", "Electrons, whose edge lies at a point near k = (0.06, 0.14, −0.21): 1.15 mₑ along b, 2.15 at 19° from a and 5.51 at 19° from the normal to the ab plane, with a harmonic mean of 1.98. Their density-of-states mass, that of one band with both spins which would hold as many carriers as all their valleys do, is 1.93 mₑ. At the edge's own wavevector, the next band of its spin lies 0.14 eV higher. Among the states within 0.1 eV of the edge, that vertical distance falls to about 0.02 eV. The other spin's edge lies about 0.77 eV higher.", "Holes, whose edge lies at a point near k = (0.25, 0, 0.33): 1.71 mₑ along b, 2.95 at 5° from [101] and 5.70 at 12° from [10−1], with a harmonic mean of 2.73. Their density-of-states mass, that of one band with both spins which would hold as many carriers as all their valleys do, is 2.85 mₑ. At the edge's own wavevector, the next band of its spin lies 0.16 eV lower. Among the states within 0.1 eV of the edge, that vertical distance falls to about 0.02 eV. The other spin's edge lies about 1.15 eV lower.", "With a gap under 0.1 eV the masses are unsure, since a slight error in the levels could close it, or change a light mass greatly.", "The remaining notes are on the crystal's structure and ground state.", "The magnetic order is undecided, since an order that lay near or below parallel spins in rougher runs has no final run on this structure.", "A distortion to a lower symmetry shifts atoms by up to 0.01 Å, which is averaged out in the structure that is given.", "Calculated moments can open a gap as narrow as this crystal's in one that is really a metal, as r²SCAN's do in TaSe₂, though a real gap may also be wider."]}, "run_times": {"this_property": ["r²SCAN+rVV10 single point with band energies, 6 runs (14 atoms, 245 k-points, spin-polarised): from 91 s (bands at 2 k-points) to 2.6 min (bands at 320 k-points) on 16 vCPUs (AMD EPYC), summing to 13 min.", "BoltzTraP2, band interpolation and Boltzmann transport (14 atoms, 5 bands, 550 irreducible k-points): 4 s on 4 vCPUs (Intel Xeon).", "Together these used 3.4 vCPU-hours."]}}